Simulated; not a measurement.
{"material": "HfO2 with Y on 6.25% of the cation sites and Ta on 6.25% of the cation sites, as a (001) film at -2% biaxial strain", "wanted": "its permittivity, stiffness and piezoelectric constants", "series": ["Fluorite oxides with 2 Y on cation sites and 2 Ta on cation sites, in a cell of 32 formula units, as a (001) film at -2% strain: the host changes", "HfO2 with 2 Y on cation sites and 2 Ta on cation sites, in a cell of 32 formula units, as a (001) film: the strain changes", "HfO2 with 2 X on cation sites and 2 Ta on cation sites, in a cell of 32 formula units, as a (001) film at -2% strain: the element X changes"], "method": "Plane-wave PAW DFT in our DFT code, at 0 K, in a neutral periodic cell of 32 formula units, Hf28Y2Ta2O64, with a smooth cutoff centred at 570 eV (510 in HSE06). Structures were searched with the learned potential PET-MAD, and relaxed on the forces of r²SCAN+rVV10. The cations are in one fixed quasi-random arrangement. The search for the tetragonal phase leans against forms in which Hf and Zr lose their eighth bond, so such a form can lie lower. The film is a bulk cell with no surfaces, whose plane is held at this strain from the same composition's stress-free polar phase (positive is tensile). It can stretch and shear out of that plane. The other phases are clamped to that plane, each in the lowest of the orientations that fit it best. One that wasn't found may last in an orientation that fits less well. Values in r²SCAN, PBEsol and LDA are each relaxed again in that functional, on its own lattice. Gaps are between the last filled and the first empty level on four k-points that include Γ, after a search for lower electronic states, and HSE06's are on the r²SCAN+rVV10 structures. Optical permittivities and Born charges are by perturbation theory, on k-points that our DFT code refines. The ions' harmonic response, the stiffness and the Berry phases are by finite differences on the k-point (¼, ¼, ¼).", "definitions": "Permittivities are relative and at fixed strain, stiffnesses are at fixed field, and piezoelectric constants are the proper ones. All are those of one domain, with no part from moving walls, hopping defects or a change of phase. Axes 1, 2 and 3 are x, y and z, which lie along or near each cell's a, b and c. In the polar phase a is the long axis, and c points along the polarisation as counted from the fluorite structure. The tetragonal phase has a cell like the fluorite's, and its fourfold axis is that of its largest shift, which is usually a. d33f is along the normal of the film, with the plane across it clamped. A mean is a third of the trace. Stiffnesses are the slopes of the stress in the strained state, and C13 is that of σ3. The effective polar frequency is that at which one vibration with all the Born charges' strength would give the ions' part of the permittivity. The shifts are means along axis 3, for a field or a strain along it, and linearity is tested only there. Coordinations are Hoppe's effective ones.", "known_errors": ["Mean errors of r²SCAN+rVV10 against measurements at room temperature, with marks that were set beforehand: monoclinic and polar fluorites' static permittivity, 17% on 4 values (mark 25%); bulk yttria-stabilised zirconia's static permittivity, 21% on 4 values (mark 20%) and 44% on 1 change with doping, which misses; doped tetragonal and cubic films' static permittivity, 41% on 6 values (mark 25%), which misses; yttria-stabilised zirconia's optical permittivity, 9% on 1 value (mark 10%).", "For HfO2 and its alloys alone, the sizes were off by these amounts: static permittivity −31 to +145% (8 values).", "For ZrO2 and its alloys alone, the sizes were off by these amounts: static permittivity −11 to +27% (6 values); optical permittivity +9% (1 value).", "Laboratories differ by up to about half on these permittivities. Stiffnesses, piezoelectric constants, strained films and uncompensated vacancies weren't checked against measurements.", "Against denser k-meshes, in one or two doped cells, the semilocal permittivities, stiffnesses and e33 moved by 0.2% at most, and the shears' e by under 2%, but the one k-point splits tetragonal HfO2's two equal principal values by up to 6%.", "In 16 polar cells VASP, along our DFT code's patterns of shifts, differed on average by 2.9% in the ions' part of ε33, 3.7% in e33 and 0.6% in C33.", "In 3 doped hafnias, the standard deviation between two or three quasi-random arrangements was 0 to 2% in the monoclinic phase's mean static permittivity, 1 to 5% in the polar one's, 18 to 39% in the tetragonal one's and 7 to 43% in e33.", "In 5 doped zirconias, the standard deviation between two or three quasi-random arrangements was 0 to 1% in the monoclinic phase's mean static permittivity, 1 to 10% in the polar one's, 2 to 7% in the tetragonal one's and 3 to 32% in e33."], "doubts": ["Some of these results are doubtful; see the notes after them."], "phases": {"polar orthorhombic (Pca2₁)": {"mean_static_permittivity": {"r²SCAN+rVV10": 20.1, "r²SCAN": 20.7, "PBEsol": 21.4, "LDA": 20.4}, "static_permittivity_normal_to_the_film": {"r²SCAN+rVV10": 21.1, "r²SCAN": 21.6, "PBEsol": 22.0, "LDA": 20.8}, "static_permittivity_11_22_33": {"r²SCAN+rVV10": [18.0, 21.3, 21.1], "r²SCAN": [18.4, 22.0, 21.6], "PBEsol": [19.1, 23.0, 22.0], "LDA": [18.2, 22.1, 20.8]}, "mean_optical_permittivity": {"r²SCAN+rVV10": 4.77, "r²SCAN": 4.75, "PBEsol": 5.18, "LDA": 5.2}, "e33_C_per_m2": {"r²SCAN+rVV10": -0.84, "r²SCAN": -0.67, "PBEsol": -0.77, "LDA": -0.96}, "e31_C_per_m2": {"r²SCAN+rVV10": -0.92, "r²SCAN": -1.05, "PBEsol": -0.89, "LDA": -0.76}, "e32_C_per_m2": {"r²SCAN+rVV10": -1.47, "r²SCAN": -1.43, "PBEsol": -1.41, "LDA": -1.41}, "e15_C_per_m2": {"r²SCAN+rVV10": -0.02, "r²SCAN": -0.05, "PBEsol": -0.01, "LDA": 0.03}, "e24_C_per_m2": {"r²SCAN+rVV10": 0.82, "r²SCAN": 0.82, "PBEsol": 0.86, "LDA": 0.89}, "d33f_pm_per_V": {"r²SCAN+rVV10": -1.98, "r²SCAN": -1.57, "PBEsol": -1.88, "LDA": -2.26}, "C11_C22_C33_GPa": {"r²SCAN+rVV10": [471, 422, 429], "r²SCAN": [457, 422, 431], "PBEsol": [449, 403, 412], "LDA": [481, 421, 430]}, "C23_C13_C12_GPa": {"r²SCAN+rVV10": [155, 147, 205], "r²SCAN": [154, 141, 197], "PBEsol": [151, 145, 198], "LDA": [161, 161, 217]}, "C44_C55_C66_GPa": {"r²SCAN+rVV10": [99, 108, 156], "r²SCAN": [98, 103, 152], "PBEsol": [91, 100, 147], "LDA": [96, 108, 157]}, "gap_eV": {"r²SCAN+rVV10": 4.24, "r²SCAN": 4.24, "PBEsol": 3.72, "LDA": 3.71, "HSE06": 5.39}, "lattice_constants_A": {"r²SCAN+rVV10": [5.134, 4.929, 5.125], "r²SCAN": [5.15, 4.941, 5.138], "PBEsol": [5.13, 4.929, 5.124], "LDA": [5.085, 4.889, 5.083]}, "what_explains_them_in_r²SCAN+rVV10": {"angles_deg": [89.7, 89.9, 90.0], "volume_per_cation_site_A3": 32.42, "density_g_per_cm3": 10.502, "by_element": {"Y": {"coordination": 6.8, "bond_A": 2.235, "bader_charge_e": 2.24, "mean_born_charge_e": 4.02, "shift_against_O_pm_per_MV_per_cm": 0.74, "shift_against_O_pm_per_percent_of_strain": -1.23}, "Hf": {"coordination": 6.8, "bond_A": 2.116, "bader_charge_e": 2.72, "mean_born_charge_e": 5.22, "shift_against_O_pm_per_MV_per_cm": 0.65, "shift_against_O_pm_per_percent_of_strain": -0.74}, "Ta": {"coordination": 6.7, "bond_A": 2.035, "bader_charge_e": 3.04, "mean_born_charge_e": 6.19, "shift_against_O_pm_per_MV_per_cm": 0.58, "shift_against_O_pm_per_percent_of_strain": -0.71}, "O": {"coordination": 3.4, "bond_A": 2.112, "bader_charge_e": -1.36, "mean_born_charge_e": -2.6}}, "mean_stress_in_the_plane_GPa": -10.3, "anions'_mean_polar_shift_A": 0.298, "effective_polar_frequency_per_cm": 326, "ions'_part_of_the_permittivity_33": {"linear": 16.4, "between fields of ±1 MV/cm": 16.4}, "with_the_ions_clamped": {"e33_C_per_m2": 0.66, "C33_GPa": 468}, "ions'_part_of_e33_C_per_m2": {"linear": -1.5, "between strains of ±0.5%": -1.5}}}, "tetragonal (P4₂/nmc)": {"orientation": "It has its fourfold axis along the film's normal.", "mean_static_permittivity": {"r²SCAN+rVV10": 29.9, "r²SCAN": 31.4, "PBEsol": 30.7, "LDA": 33.0}, "static_permittivity_normal_to_the_film": {"r²SCAN+rVV10": 18.7, "r²SCAN": 19.1, "PBEsol": 19.9, "LDA": 19.9}, "static_permittivity's_principal_values": {"r²SCAN+rVV10": [18.6, 31.4, 39.6], "r²SCAN": [18.9, 31.3, 44.1], "PBEsol": [19.8, 32.9, 39.3], "LDA": [19.6, 34.7, 44.8]}, "mean_optical_permittivity": {"r²SCAN+rVV10": 4.7, "r²SCAN": 4.67, "PBEsol": 5.1, "LDA": 5.16}, "gap_eV": {"r²SCAN+rVV10": 4.43, "r²SCAN": 4.44, "PBEsol": 3.93, "LDA": 3.9, "HSE06": 5.59}, "lattice_constants_A": {"r²SCAN+rVV10": [5.134, 4.929, 5.262], "r²SCAN": [5.15, 4.941, 5.287], "PBEsol": [5.13, 4.929, 5.256], "LDA": [5.085, 4.889, 5.182]}, "share_of_Hf_and_Zr_with_eight_bonds_of_those_that_vacancies_allow": {"r²SCAN+rVV10": 0.32, "r²SCAN": 0.29, "PBEsol": 0.32, "LDA": 0.46}, "what_explains_them_in_r²SCAN+rVV10": {"angles_deg": [93.0, 89.0, 90.0], "volume_per_cation_site_A3": 33.24, "density_g_per_cm3": 10.244, "by_element": {"Y": {"coordination": 7.6, "bond_A": 2.293, "bader_charge_e": 2.26, "mean_born_charge_e": 3.97, "shift_against_O_pm_per_MV_per_cm": 0.48}, "Hf": {"coordination": 6.4, "bond_A": 2.116, "bader_charge_e": 2.73, "mean_born_charge_e": 5.22, "shift_against_O_pm_per_MV_per_cm": 0.51}, "Ta": {"coordination": 4.8, "bond_A": 1.936, "bader_charge_e": 3.0, "mean_born_charge_e": 6.1, "shift_against_O_pm_per_MV_per_cm": 0.95}, "O": {"coordination": 3.2, "bond_A": 2.111, "bader_charge_e": -1.36, "mean_born_charge_e": -2.6}}, "mean_stress_in_the_plane_GPa": -5.4, "anions'_mean_tetragonal_shift_along_a_b_c_A": [0.04, 0.03, 0.3], "effective_polar_frequency_per_cm": 250, "ions'_part_of_the_permittivity_33": {"linear": 14.2, "between fields of ±1 MV/cm": 14.2}}}, "monoclinic (P2₁/c)": {"orientation": "It has its long axis (when stress-free) along the film's normal and its twofold axis in the film's plane.", "mean_static_permittivity": {"r²SCAN+rVV10": 17.0, "r²SCAN": 17.4, "PBEsol": 17.9, "LDA": 17.1}, "static_permittivity_normal_to_the_film": {"r²SCAN+rVV10": 14.6, "r²SCAN": 14.9, "PBEsol": 15.2, "LDA": 14.5}, "static_permittivity's_principal_values": {"r²SCAN+rVV10": [14.2, 18.0, 18.8], "r²SCAN": [14.4, 18.5, 19.2], "PBEsol": [14.9, 18.8, 19.9], "LDA": [14.2, 18.0, 19.1]}, "mean_optical_permittivity": {"r²SCAN+rVV10": 4.64, "r²SCAN": 4.61, "PBEsol": 5.02, "LDA": 5.06}, "gap_eV": {"r²SCAN+rVV10": 4.21, "r²SCAN": 4.19, "PBEsol": 3.64, "LDA": 3.62, "HSE06": 5.34}, "lattice_constants_A": {"r²SCAN+rVV10": [5.134, 4.929, 5.339], "r²SCAN": [5.15, 4.941, 5.373], "PBEsol": [5.13, 4.929, 5.357], "LDA": [5.085, 4.889, 5.302]}, "what_explains_them_in_r²SCAN+rVV10": {"angles_deg": [98.0, 90.0, 90.0], "volume_per_cation_site_A3": 33.45, "density_g_per_cm3": 10.178, "by_element": {"Y": {"coordination": 6.7, "bond_A": 2.222, "bader_charge_e": 2.23, "mean_born_charge_e": 3.97, "shift_against_O_pm_per_MV_per_cm": 0.38}, "Hf": {"coordination": 6.6, "bond_A": 2.108, "bader_charge_e": 2.71, "mean_born_charge_e": 5.16, "shift_against_O_pm_per_MV_per_cm": 0.4}, "Ta": {"coordination": 6.5, "bond_A": 2.027, "bader_charge_e": 3.03, "mean_born_charge_e": 6.21, "shift_against_O_pm_per_MV_per_cm": 0.39}, "O": {"coordination": 3.4, "bond_A": 2.107, "bader_charge_e": -1.35, "mean_born_charge_e": -2.58}}, "mean_stress_in_the_plane_GPa": -10.0, "effective_polar_frequency_per_cm": 360, "ions'_part_of_the_permittivity_33": {"linear": 10.1, "between fields of ±1 MV/cm": 10.2}}}}, "changes": {"from": "HfO2 with Y on 6.25% of the cation sites and Ta on 6.25% of the cation sites, as a (001) film at 0% biaxial strain", "the polar phase's static permittivity normal to the film": {"r²SCAN+rVV10": -0.9, "r²SCAN": -1.2, "PBEsol": -0.9, "LDA": -0.7, "methods_agree_on_the_sign": "yes"}, "the polar phase's e33, in C/m²": {"r²SCAN+rVV10": 0.59, "r²SCAN": 0.64, "PBEsol": 0.59, "LDA": 0.54, "methods_agree_on_the_sign": "yes"}, "the polar phase's d33 with its plane clamped, in pm/V": {"r²SCAN+rVV10": 1.66, "r²SCAN": 1.75, "PBEsol": 1.72, "LDA": 1.58, "methods_agree_on_the_sign": "yes"}, "the monoclinic phase's static permittivity normal to the film, with its long axis (when stress-free) along the film's normal and its twofold axis in the film's plane": {"r²SCAN+rVV10": -0.3, "r²SCAN": -0.4, "PBEsol": -0.4, "LDA": -0.3, "methods_agree_on_the_sign": "yes"}}, "r²SCAN+rVV10_structure_of_the_polar_phase": {"cell_A": [[10.268, 0.0, 0.0], [0.0, 9.859, 0.0], [0.024, 0.054, 10.249]], "fractional_positions": {"Y": "0.9870 0.9922 0.9978; 0.4860 0.4948 0.4986", "Hf": "0.9826 0.9908 0.5000; 0.0164 0.7589 0.7483; 0.0160 0.7600 0.2509; 0.9843 0.4898 0.0002; 0.9832 0.4912 0.5002; 0.0178 0.2594 0.7480; 0.0184 0.2602 0.2512; 0.7658 0.9896 0.7509; 0.7673 0.9886 0.2498; 0.7351 0.7606 0.0024; 0.7325 0.7618 0.5027; 0.7666 0.4908 0.2483; 0.7315 0.2575 0.0025; 0.7342 0.2580 0.4988; 0.4828 0.9896 0.9988; 0.4838 0.9909 0.5016; 0.5152 0.7596 0.7491; 0.5169 0.7614 0.2492; 0.4828 0.4915 0.0002; 0.5155 0.2595 0.7503; 0.2657 0.9890 0.7497; 0.2644 0.9898 0.2479; 0.2327 0.7572 0.9982; 0.2320 0.7601 0.4994; 0.2668 0.4884 0.7502; 0.2664 0.4910 0.2497; 0.2323 0.2595 0.0018; 0.2340 0.2600 0.5006", "Ta": "0.7673 0.4887 0.7518; 0.5165 0.2594 0.2510", "O": "0.8664 0.8447 0.8698; 0.8786 0.8533 0.6244; 0.8702 0.8527 0.3764; 0.8730 0.8449 0.1303; 0.9320 0.5800 0.8095; 0.8105 0.5851 0.5757; 0.9331 0.5872 0.3180; 0.8123 0.5834 0.0638; 0.8637 0.3542 0.8718; 0.8800 0.3542 0.6263; 0.8680 0.3543 0.3757; 0.8806 0.3530 0.1246; 0.9307 0.0895 0.8034; 0.8117 0.0869 0.5635; 0.9321 0.0899 0.3191; 0.8072 0.0903 0.0734; 0.6194 0.8903 0.8755; 0.6291 0.9056 0.6259; 0.6197 0.8982 0.3756; 0.6288 0.8986 0.1246; 0.6879 0.6518 0.8121; 0.5664 0.6761 0.5726; 0.6821 0.6581 0.3237; 0.5663 0.6619 0.0665; 0.6225 0.4014 0.8730; 0.6411 0.3937 0.6321; 0.6192 0.3873 0.3655; 0.6274 0.3940 0.1258; 0.6798 0.1580 0.8256; 0.5619 0.1670 0.5648; 0.6789 0.1621 0.3127; 0.5580 0.1649 0.0747; 0.3694 0.8519 0.8749; 0.3800 0.8542 0.6258; 0.3696 0.8567 0.3743; 0.3823 0.8514 0.1232; 0.4355 0.5874 0.8182; 0.3072 0.5924 0.5748; 0.4317 0.5897 0.3033; 0.3127 0.5828 0.0627; 0.3720 0.3516 0.8777; 0.3749 0.3461 0.6294; 0.3716 0.3440 0.3676; 0.3835 0.3484 0.1280; 0.4348 0.0861 0.8155; 0.3135 0.0852 0.5632; 0.4385 0.0931 0.3102; 0.3127 0.0842 0.0639; 0.1246 0.8897 0.8680; 0.1292 0.8970 0.6235; 0.1177 0.8988 0.3743; 0.1365 0.8886 0.1290; 0.1796 0.6552 0.8196; 0.0589 0.6656 0.5636; 0.1837 0.6614 0.3192; 0.0604 0.6629 0.0652; 0.1178 0.3937 0.8760; 0.1287 0.3991 0.6250; 0.1207 0.3977 0.3768; 0.1310 0.4034 0.1257; 0.1828 0.1593 0.8213; 0.0646 0.1640 0.5666; 0.1856 0.1608 0.3189; 0.0686 0.1718 0.0768"}}, "notes_on_the_results": {"doubts": ["In every method the tetragonal cell has distorted with the cell's own period, and only 29 to 46% of the Hf and Zr that could have eight bonds keep them. That can halve its permittivity."]}, "run_times": ["one phase's search with PET-MAD, and its r²SCAN+rVV10 relaxations in our DFT code, 6 runs (96 atoms): 222 to 580 s each on 4 vCPUs (AMD EPYC).", "one phase's r²SCAN+rVV10 relaxations in our DFT code as a clamped film, with starts and steps from PET-MAD, 3 runs (96 atoms): 257 to 566 s each on 8 vCPUs (Intel Xeon).", "r²SCAN+rVV10 relaxations and responses to fields and strains, for 3 phases, in our DFT code (96 atoms): 7,346 s on 16 vCPUs (Intel Xeon).", "the phases relaxed again in r²SCAN, in our DFT code, with steps from PET-MAD (96 atoms): 223 s on 8 vCPUs (AMD EPYC).", "r²SCAN relaxations and responses to fields and strains, for 3 phases, in our DFT code (96 atoms): 2,862 s on 16 vCPUs (Intel Xeon).", "the phases relaxed again in PBEsol, in our DFT code, with steps from PET-MAD (96 atoms): 166 s on 8 vCPUs (Intel Xeon).", "PBEsol relaxations and responses to fields and strains, for 3 phases, in our DFT code (96 atoms): 1,153 s on 16 vCPUs (AMD EPYC).", "the phases relaxed again in LDA, in our DFT code, with steps from PET-MAD (96 atoms): 227 s on 8 vCPUs (Intel Xeon).", "LDA relaxations and responses to fields and strains, for 3 phases, in our DFT code (96 atoms): 1,693 s on 16 vCPUs (Intel Xeon).", "HSE06 single points in our DFT code, with a search for lower electronic states (96 atoms): 1,706 s on 16 vCPUs (Intel Xeon)."]}